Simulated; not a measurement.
{"formula": "La2MnFeO6", "space_group": "C2/m", "property": "effective masses", "method": {"name": "r²SCAN+U without spin–orbit coupling or phonons, as the bare bands' conductivity masses, averaged over each edge's carriers at 300 K", "program": "The DFT code and BoltzTraP2 26.3.1", "known_error": "We have no test on magnets, whose masses depend strongly on the functional and the U."}, "notes": ["A carrier's mass is the harmonic mean over directions.", "The distance to the next band is the least at one k-point, among the states within 0.1 eV of the edge.", "The moments are held in their order, which a real crystal may have lost at 300 K. Another order, even of nearly the same energy, can halve or double a heavy mass.", "Values are capped at 50 mₑ. A heavier mass is only rough, and the interpolation's noise can make it far too light.", "These masses can depend strongly on the U, and with the same U two codes differed by a quarter in one of our tests. Real carriers in such a crystal may hop as small polarons, which are left out.", "The remaining notes are on the crystal's structure and ground state.", "In our tests on oxides, the gap in r²SCAN with a U missed measured ones by 0.5 eV on average, and was about as often too wide as too narrow.", "r²SCAN+U can choose the wrong magnetic order, or give one to a crystal that really has none.", "With a U, an order of the d orbitals can distort a crystal far more than it really does."], "caution": "Some of these results are doubtful; see the notes after them.", "structure": {"cell": {"a": 9.722, "b": 5.462, "c": 5.528, "beta": 123.5}, "sites": [["La", "4i", 0.2524, 0, 0.7612], ["Mn", "2a", 0, 0, 0], ["Fe", "2d", 0, 0.5, 0.5], ["O", "4i", 0.2619, 0, 0.346], ["O", "8j", 0.0465, 0.2461, 0.8026]], "relaxed_in": "r²SCAN+U (U = 1.7 eV on Mn and 2.5 eV on Fe)", "starting_structure": "a calculated one from the Open Quantum Materials Database"}, "values": {"electron_mass_mₑ": 2.0, "electron_masses_by_direction_mₑ": {"along b": 1.1, "along c": 1.8, "normal to the bc plane": "over 50"}, "electron_density_of_states_mass_mₑ": 3.9, "effective_density_of_conduction_states_at_300_K_per_cm3": 1.9e+20, "distance_to_the_next_conduction_band_of_its_spin_eV": 0.29, "hole_mass_mₑ": 1.1, "hole_masses_by_direction_mₑ": {"at 3° from the normal to the bc plane": 0.49, "at 3° from c": 2.1, "along b": 2.9}, "hole_density_of_states_mass_mₑ": 1.4, "effective_density_of_valence_states_at_300_K_per_cm3": 4.2e+19, "distance_to_the_next_valence_band_of_its_spin_eV": 1.16}, "ground_state": {"method": "r²SCAN+U", "program": "dft", "energy_above_hull_meV_per_atom": 21, "magnetic_order": "antiferromagnetic"}, "notes_on_the_results": {"notes": ["Electrons: 1.06 mₑ along b, 1.82 along c and 84 normal to the bc plane, with a harmonic mean of 1.99. Their density-of-states mass, with all bands and valleys, is 3.88 mₑ. At the edge's own wavevector, the next band of its spin lies 0.42 eV higher. Among the states within 0.1 eV of the edge, that vertical distance falls to about 0.29 eV.", "The gap of these bands, 1.25 eV, is well under HSE06's, 2.26, but HSE06 can overstate the gaps of such compounds, so either may be the nearer.", "The magnetic cell is twice as large as the crystal's primitive cell. That folds the bands, so the next band can be the same one, brought from another wavevector.", "The remaining notes are on the crystal's structure and ground state.", "The crystal's relaxation began in space group R-3 with 10 atoms in the primitive cell, and didn't keep that symmetry."]}, "run_times": {"this_property": ["r²SCAN+U single point with band energies, 6 runs (20 atoms, 150 k-points, spin-polarised): from 21 s (bands at 39 k-points) to 60 s (bands at 257 k-points) on 16 vCPUs (AMD EPYC), summing to 4.3 min.", "BoltzTraP2, band interpolation and Boltzmann transport (20 atoms, 10 bands, 620 irreducible k-points): 26 s on 4 vCPUs (Intel Xeon).", "Together these used 71 vCPU-minutes."]}}